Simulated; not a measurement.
{"formula": "LaCu4As3", "space_group": "P4/mmm", "property": "optical response and colour of a metal", "method": {"name": "r²SCAN", "program": "dft", "known_error": "In our tests on 21 metals, its reflectance near 633 nm missed the measured one by 4 percentage points in the median, but by 19 to 28 in copper, TiN and AuAl₂, and in an earlier test by 38 in VN."}, "notes": ["The spectrum is that of independent particles, without local fields or spin–orbit coupling. The free electrons' damping isn't calculated, but taken as 0.1 eV. The transitions between bands are smeared by 0.1 eV, and their lifetimes, which would smooth peaks and dips, are left out.", "A reflectance is a flat surface's at normal incidence, and the colour is that of its mirror reflection in daylight. They and ε are means over polarisations. The film is free-standing and has that mean ε, and the sunlight is AM1.5G. The sphere is far smaller than the wavelength, and a value for a range is a mean over photon energy. The dip is the lowest clear local minimum from 390 to 750 nm, and its place is only rough.", "r²SCAN puts the filled d bands of Cu too high, so any transitions from them begin too low, in a true metal by some tenths of an eV. r²SCAN misplaces the f levels of La, so the transitions from or to them are unreliable.", "The lowest plasmon is taken as the first energy at which ε₁ rises through zero with an ε₂ under 2, or under 5 if that zero is sharp. The strongest peak of energy loss can lie far higher. Over 8 eV ε₁ often grazes zero, so the plasmon can be many eV wide, and another zero could have counted. Its energy hasn't been tested against measurement."], "structure": {"cell": {"a": 4.004, "c": 8.695}, "sites": [["La", "1a", 0, 0, 0], ["Cu", "4i", 0, 0.5, 0.3353], ["As", "1b", 0, 0, 0.5], ["As", "2h", 0.5, 0.5, 0.1768]], "relaxed_in": "r²SCAN", "starting_structure": "a calculated one from the Alexandria database"}, "values": {"unscreened_plasma_energy_of_free_electrons_eV": 4.21, "least_unscreened_plasma_energy_over_polarisations_eV": 3.98, "polarisation_of_plasmon_and_onset": "along c", "lowest_plasmon_eV": 14.99, "interband_onset_eV": null, "reflectance_percent": {"450 nm": 38, "550 nm": 41, "633 nm": 49, "650 nm": 51}, "permittivity_at_633_nm": {"ε1": -1.3, "ε2": 9.9}, "dip_in_reflectance": {"wavelength_nm": 430, "reflectance_percent": 37}, "interband_ε2": {"0.5 eV": 47, "0.75 eV": 36, "1 eV": 25, "1.25 eV": 21, "1.5 eV": 12, "2 eV": 9.1, "3 eV": 11, "5 eV": 8.8}, "plasmonic_quality_−ε1/ε2_at_633_nm": 0.13, "colour_CIELAB": {"L*": 71, "a*": 4, "b*": 5, "C*": 6}, "sunlight_absorbed_by_an_opaque_piece_percent": 46, "daylight_through_a_10_nm_film_percent": 43, "width_of_hyperbolic_range_eV": 0.0, "absorption_of_a_small_sphere_in_water_um2_per_um3": {"400 to 700 nm": 19, "700 to 1350 nm": 7.6}, "mean_interband_ε2_from_800_to_2500_nm": 26}, "ground_state": {"method": "r²SCAN", "program": "dft", "energy_above_hull_meV_per_atom": 42, "magnetic_order": "none"}, "notes_on_the_results": {"notes": ["The free electrons' plasma energy is 4.21 eV (4.0 across c and 4.6 along c). The plasmon is given for light polarised along c, where the crystal conducts best. That polarisation's ε₁ first rises through zero at 2.60 eV, but with an ε₂ of 6.5 that is too damped to count as a plasmon. The lowest zero that is sharp, or has little loss, is the plasmon at 14.99 eV.", "Up to 8 eV, the mean ε₂ of the transitions between bands has a local peak of 12 at 3.2 eV. For light polarised along c, the ε₂ of the transitions between bands is already over 1 at 0.3 eV, the lowest energy that is looked at, so no onset is given. A clear window, in which it stays under 1 just above the plasmon, is looked for only where the plasmon lies under 5 eV.", "At 633 nm, by axis, ε is 2.3 + 11i across c and −8.3 + 7.9i along c. Depending on the polarisation, it reflects 40% across c and 67% along c, a contrast of 26 points by the unrounded values.", "The absorption of a small sphere of it in water has no strong, clear peak between 0.5 and 5 eV, but rises to 57 μm² per μm³ by 5 eV. The sphere's plasmon needs ε₁ near −3.5 and a small ε₂.", "From 1.60 eV to 2.59 eV, ε₁ is negative for one polarisation and positive for another, and that is the widest of several such stretches. But to count as hyperbolic it has to be larger in size than ε₂ in both, and no such range is 0.05 eV wide. Within that stretch it comes nearest at 2.23 eV, where ε is 5.6 + 10i across c and −3.5 + 6.4i along c."]}, "run_times": {"this_property": ["r²SCAN single point with independent-particle optics (8 atoms, 432 k-points, 121 bands, k·p interpolation between the k-points): 78 s on 4 vCPUs (AMD EPYC)."]}}